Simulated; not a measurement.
{"formula": "In3GaO6", "space_group": "Ia-3", "property": "a calculation that gave no result", "of": {"calculation": "a search for hops in a learned potential", "settings": {"ion": "In", "by": "interstitial"}}, "method": {"name": "a search for hops in a learned potential, for the crystal as relaxed in r²SCAN", "program": "UPET 0.3.1, and the DFT code"}, "notes": ["The remaining notes are on the crystal's structure and ground state.", "The gap of an oxide of Zn, Cd, In or tetravalent Sn in r²SCAN is often half the real one."], "caution": "The crystal's structure or ground state is in some doubt; see the notes after the results.", "structure": {"cell": {"a": 9.935}, "sites": [["In", "24d", 0.2864, 0, 0.25], ["Ga", "8a", 0, 0, 0], ["O", "48e", 0.0868, 0.1331, 0.6291]], "relaxed_in": "r²SCAN", "starting_structure": "an ordered model of a disordered alloy, made by putting other elements into a structure from the Materials Project or the Crystallography Open Database and relaxing it with the learned potential PET-OMat"}, "ground_state": {"method": "r²SCAN", "program": "dft", "energy_above_hull_meV_per_atom": 39, "magnetic_order": "none"}, "notes_on_the_results": {"notes": ["No barrier is given for interstitial In, since the search in the learned potential failed to reach the saddle of a hop that may decide the barrier, and a second search, in PET-OMat, gave no sound path either. So DFT had no sound path to calculate. The search ran in the learned potential PET-MAD, in a supercell of 80 atoms that repeats every 9.9 Å, with the crystal's lattice held. The interstitial and its saddles were then relaxed again in a cell of 320 atoms (17.2 Å), whose energies are given. The potential has no notion of charge. The interstitial is at (0.10, 0.10, 0.10), with 6 O at 2.13 to 2.37 Å and 1 Ga at 2.74 Å. Energies are counted from the interstitial's lowest form. The lowest hops are one of 3.55 Å, with its saddle at 1.15 eV; one in which 2 atoms move together, by 3.62 and 2.53 Å, at 1.24 eV; one in which 2 atoms move together, by 2.53 and 2.53 Å, at 1.59 eV. Of 9 candidate hops, 3 were followed to a saddle. As the potential relaxes them, without DFT, the hops that it followed to a saddle cross the crystal in all three directions at 1.15 eV, which is at best an upper limit. That figure doesn't count as a value. Halfway along, and roughly relaxed by the potential in the smaller cell, one hop whose saddle wasn't reached lies at 0.87 eV. The search broke down there, so that is no result. Its band had its highest image at 40.54 eV when given up, which is no result either. The search was then repeated with PET-OMat as the potential. As the potential relaxes them, without DFT, the hops that it followed to a saddle cross the crystal in all three directions at 1.45 eV, which fails a check and may be far off. That figure doesn't count as a value. Halfway along, and roughly relaxed by the potential in the smaller cell, one hop whose saddle wasn't reached lies at 0.75 eV. The search broke down there, so that is no result. Its band had its highest image at 18.91 eV when given up, which is no result either. Every barrier, place, length and energy here, but the perfect crystal's, comes from structures that the learned potential relaxed and DFT didn't. Fixed settings of the search for hops, unless a run says otherwise: BFGS relaxes the defect's forms to 0.015 eV/Å or for 150 steps, whichever comes first. A band starts with 5 to 9 images between its ends, and has springs of 1 eV/Å² and the improved tangent. FIRE moves it to 0.3 eV/Å or for 25 steps, and then, with its top image climbing and looser limits for the others, to 0.04 eV/Å or for 80 steps. A band that passes a resting place is split there. A top image that hasn't settled is then moved on its own, by BFGS. A hop is given up if its ends relax to other places, if over 0.12 eV/Å is left on its top image, or if an atom jumps over 2.2 Å between images. In a larger cell BFGS relaxes each form and saddle to 0.01 eV/Å or for 110 steps, with a saddle kept from moving along its band. Any band still running 120 minutes into the search is stopped, and so is any relaxation at 180 minutes. Within one search, any second potential only recalculates the energies, with no atom moved, and its figures aren't given here.", "The remaining notes are on the crystal's structure and ground state.", "Another structure of this formula, one from Alexandria in space group R-3, lies 19 meV per atom below the crystal."]}, "run_times": {"this_calculation": ["The learned potential PET-MAD, relaxations and nudged elastic bands for an interstitial's hops (81 atoms, at least 3 paths, minima and saddles relaxed again with 321 atoms): 19 min on 16 vCPUs (AMD EPYC).", "The learned potential PET-OMat, relaxations and nudged elastic bands for an interstitial's hops (81 atoms, at least 4 paths, minima and saddles relaxed again with 321 atoms): 26 min on 16 vCPUs (AMD EPYC).", "Together these used 12 vCPU-hours."]}}